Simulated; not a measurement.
{"formula": "Mo3CrRh4", "space_group": "I4/mmm", "property": "relaxed structure and formation energy", "method": {"name": "r²SCAN", "program": "dft", "known_error": "On magnetic metals in our tests, it missed measured formation enthalpies by 0.08 eV per atom and volumes by 2% on average. Its competing phases and elements may have used any of our builds. Put on one zero, their energies agreed within 0.13 meV per atom in nine of ten, but about one magnetic run in fifty ended in another state."}, "notes": ["A learned potential took the relaxation's first steps, and DFT finished it. No distortion of lower symmetry was looked for, except any that an order of spins or orbitals brings, so the crystal may be unstable against one.", "The hull is built from a list of measured and predicted phases of these elements, in the same method. Most of those were relaxed by a learned potential and then loosely by DFT, which in a few left the potential's cell as it was.", "In our tests the cohesive energies of 22 transition metals missed by 0.4 eV per atom on average, and a compound carries its elements' errors in proportion.", "The states at the Fermi level are averaged over about 0.1 eV.", "A label such as Mo1 counts that element's sites, in the structure's order.", "The formation energy is relative to bcc Mo, antiferromagnetic bcc Cr and fcc Rh.", "Our list of phases has no other structure of this formula, so none was compared.", "r²SCAN puts the magnetic metals Cr, Fe and Co too low in energy beside many of their compounds, so one that has been made can seem unstable, most of all where that element is among its competing phases. In our tests, the formation energies of CoSb, Co₂P, Zr₂Co, HfCo₂, FeGe, FeSi and Cr₃Si lay about 0.1 to 0.2 eV per atom above measured ones, but those of Pt's alloys with Cr or Fe (CrPt₃, FePt, FePt₃ and Fe₃Pt) lay about as far below.", "r²SCAN can give a metal moments that are too large, or that the real one lacks, and can choose the wrong order."], "values": {"formation_energy_eV_per_atom": -0.14, "energy_above_hull_meV_per_atom": 52, "cohesive_energy_eV_per_atom": 5.41, "band_gap_eV": 0.0, "states_at_fermi_level_per_eV_per_atom": 0.51, "unenhanced_sommerfeld_coefficient_mJ_per_K2_per_mol_of_atoms": 1.21, "density_g_per_cm3": 11.0, "volume_Å3_per_atom": 14.18, "magnetic_order": "antiferromagnetic", "kind_of_order_is_decided_in_this_method": true, "net_moment_μB_per_formula_unit": 0.0, "dimensions_of_bonding": 3, "is_polar": false, "nearest_neighbours_Å": {"Cr–Rh": 2.69, "Mo–Rh": 2.69, "Mo–Mo": 2.72}, "neighbours": {"Mo1": "8 Rh at 2.69 Å and 4 Cr at 2.72 Å [cuboctahedron]", "Mo2": "4 Mo at 2.72 Å and 8 Rh (4 at 2.73 and 4 at 2.76 Å) [cuboctahedron]", "Cr": "8 Rh at 2.69 Å and 4 Mo at 2.72 Å [cuboctahedron]", "Rh": "6 Mo (2 at 2.69, 2 at 2.73 and 2 at 2.76 Å), 2 Cr at 2.69 Å and 4 Rh at 2.72 Å [cuboctahedron]"}, "shortest_distances_of_other_pairs_Å": {"Cr–Cr": 3.84}, "lowest_mixture_of_other_formulas": [{"formula": "MoRh2", "space_group": "Pnma", "share_of_atoms": 0.75, "formation_energy_eV_per_atom": -0.256, "structure_is_from": "Alexandria"}, {"formula": "Cr", "share_of_atoms": 0.125}, {"formula": "Mo", "share_of_atoms": 0.125}], "energy_above_that_mixture_meV_per_atom": 52}, "structure": {"cell": {"a": 3.843, "c": 15.366}, "sites": [["Mo", "2a", 0, 0, 0], ["Mo", "4e", 0, 0, 0.2513], ["Cr", "2b", 0, 0, 0.5], ["Rh", "8g", 0, 0.5, 0.1227]], "relaxed_in": "r²SCAN", "before_relaxation": {"source": "a calculated one from the Alexandria database", "space_group": "I4/mmm", "cell": {"a": 3.864, "c": 15.468}, "sites": [["Mo", "2a", 0, 0, 0], ["Mo", "4e", 0, 0, 0.2506], ["Cr", "2b", 0, 0, 0.5], ["Rh", "8g", 0, 0.5, 0.1225]]}}, "run_times": {"relaxation_and_ground_state": ["The learned potential PET-OMat, first guess at the structure, which DFT may not use (8 atoms): 13 s on 4 vCPUs (AMD EPYC).", "r²SCAN single point, 2 runs (8 atoms, spin-polarised): 15 s (72 k-points) and 29 s (400 k-points, light settings) on 4 vCPUs (AMD EPYC).", "r²SCAN relaxation, 4 runs (spin-polarised): from 15 s (8 atoms, 400 k-points, 6 steps) to 39 s (16 atoms, 400 k-points, 4 steps) on 16 vCPUs (AMD EPYC), summing to 1.7 min.", "r²SCAN single point, 6 runs: from 8 s (8 atoms, 400 k-points, light settings) to 25 s (8 atoms, 800 k-points, spin-polarised) on 4 vCPUs (AMD EPYC), summing to 1.7 min.", "r²SCAN single point, 3 runs (16 atoms, spin-polarised): from 13 s (200 k-points, light settings) to 26 s (400 k-points) on 16 vCPUs (AMD EPYC), summing to 60 s.", "r²SCAN single point with band energies (16 atoms, 400 k-points, bands at 173 k-points, spin-polarised): 52 s on 16 vCPUs (AMD EPYC).", "Together these used 67 vCPU-minutes."]}}